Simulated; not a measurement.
{"formula": "Cs2Cu3VF12", "space_group": "Cm", "property": "electric field gradients and quadrupole couplings", "method": {"name": "r²SCAN+U (U = 3 eV on Cu and 1 eV on V)", "program": "dft", "known_error": "In our tests on 74 crystals, none a known magnet or with a U, 83 quadrupole couplings lay typically 10% from the measured ones, but small ones can be far off, and in four salts with nearly degenerate d orbitals Fe's Mössbauer splittings were mostly 1.6 to 3 times too large."}, "notes": ["The gradients are for atoms at rest. Vzz is the tensor's principal value of largest size. A coupling is the size of eQVzz/h, for the isotope's tabulated quadrupole moment Q (Stone, IAEA, INDC(NDS)-0833, 2021). A site's number counts its element's sites in the structure's order.", "The remaining notes are on the crystal's structure and ground state.", "In our tests on five chlorides and bromides, the gap in r²SCAN with a U was up to 1.5 eV too narrow. We have tested no fluoride, whose gap may be several eV too narrow.", "r²SCAN+U can choose the wrong magnetic order, or give one to a crystal that really has none.", "With a U, an order of the d orbitals can distort a crystal far more than it really does."], "caution": "The crystal's structure or ground state is in some doubt; see the notes after the results.", "values": {"sites": {"Cs1": {"Vzz_1e21_V_per_m2": 0.36, "asymmetry": 0.6, "isotope": "133Cs", "quadrupole_coupling_size_MHz": 0.03, "highest_NQR_line_MHz": 0.006}, "Cs2": {"Vzz_1e21_V_per_m2": -0.71, "asymmetry": 0.28, "isotope": "133Cs", "quadrupole_coupling_size_MHz": 0.059, "highest_NQR_line_MHz": 0.012}, "Cu1": {"Vzz_1e21_V_per_m2": -22.6, "asymmetry": 0.05, "Vzz_axis": "at 89° to its shortest bond (to F)", "isotope": "63Cu", "quadrupole_coupling_size_MHz": 120, "highest_NQR_line_MHz": 60.2}, "Cu2": {"Vzz_1e21_V_per_m2": -21.6, "asymmetry": 0.03, "Vzz_axis": "at 89° to its shortest bond (to F)", "isotope": "63Cu", "quadrupole_coupling_size_MHz": 115, "highest_NQR_line_MHz": 57.6}, "V": {"Vzz_1e21_V_per_m2": 10.5, "asymmetry": 0.45, "isotope": "51V", "quadrupole_coupling_size_MHz": 13.1, "highest_NQR_line_MHz": 2.76}, "F1": {"Vzz_1e21_V_per_m2": 11.8, "asymmetry": 0.42}, "F2": {"Vzz_1e21_V_per_m2": 7.47, "asymmetry": 0.36}, "F3": {"Vzz_1e21_V_per_m2": 7.44, "asymmetry": 0.35}, "F4": {"Vzz_1e21_V_per_m2": 10.9, "asymmetry": 0.52}, "F5": {"Vzz_1e21_V_per_m2": 6.95, "asymmetry": 0.29}, "F6": {"Vzz_1e21_V_per_m2": 11.8, "asymmetry": 0.42}, "F7": {"Vzz_1e21_V_per_m2": 11.7, "asymmetry": 0.43}, "F8": {"Vzz_1e21_V_per_m2": 6.96, "asymmetry": 0.28}}}, "structure": {"cell": {"a": 12.258, "b": 7.074, "c": 7.74, "beta": 122.16}, "sites": [["Cs", "2a", 0, 0, 0], ["Cs", "2a", 0.2275, 0, 0.6766], ["Cu", "2a", 0.6124, 0, 0.3381], ["Cu", "4b", 0.363, 0.2506, 0.3384], ["V", "2a", 0.613, 0, 0.8383], ["F", "2a", 0.2964, 0, 0.278], ["F", "2a", 0.5394, 0, 0.9962], ["F", "2a", 0.6866, 0, 0.6801], ["F", "2a", 0.9326, 0, 0.4032], ["F", "4b", 0.2268, 0.3116, 0.9949], ["F", "4b", 0.2354, 0.3049, 0.3996], ["F", "4b", 0.49, 0.1964, 0.2747], ["F", "4b", 0.4993, 0.1883, 0.6818]], "relaxed_in": "r²SCAN+U (U = 3 eV on Cu and 1 eV on V)", "starting_structure": "a calculated one from the Alexandria database"}, "ground_state": {"method": "r²SCAN+U", "program": "dft", "energy_above_hull_meV_per_atom": 0, "magnetic_order": "antiferromagnetic", "kind_of_order_is_decided_in_this_method": false}, "notes_on_the_results": {"notes": ["By Löwdin's projections, Cu1's d orbitals hold 9.15 electrons, and dxy + dx²−y² − (dxz + dyz)/2 − dz² is −0.78, with z along the axis of Vzz; Cu2's d orbitals hold 9.15 electrons, and dxy + dx²−y² − (dxz + dyz)/2 − dz² is −0.77, with z along the axis of Vzz. These counts move charge from anions to cations, so they compare only between sites with like neighbours, and to about 0.03 electron. A positive imbalance makes Vzz more positive, but uneven p orbitals, which aren't counted, often outweigh it.", "The gradients are those of the magnetic state, whose order, uneven filling of the orbitals or slight distortion can give a site a gradient or an asymmetry that the structure's symmetry forbids. Where it makes a site's atoms differ, the largest is given. Vzz runs from +10.9 to +11.7 at F7. An NQR line leaves out the hyperfine field of that order, which would split it.", "The remaining notes are on the crystal's structure and ground state.", "The crystal's structure is within 0.1 Å of space group R-3m.", "The crystal's relaxation began in space group R-3m with 18 atoms in the primitive cell, and didn't keep that symmetry.", "The magnetic order is undecided, since the lowest states are too close to rank with confidence.", "The electrons with a U may settle in several states, and this is the lowest that a search found in this cell."]}, "run_times": {"this_property": ["r²SCAN+U single point with electric field gradients (36 atoms, 72 k-points, spin-polarised): 2.7 min on 16 vCPUs (Intel Xeon).", "r²SCAN+U single point (36 atoms, 72 k-points, spin-polarised): 3.0 min on 16 vCPUs (Intel Xeon).", "Together these used 90 vCPU-minutes."]}}